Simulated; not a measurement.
{"formula": "CaGa", "space_group": "Cmcm", "property": "Raman spectrum", "method": {"name": "harmonic modes at Γ, from force constants by perturbation theory in r²SCAN", "program": "The DFT code, with our own scripts for the modes and their symmetries", "known_error": "In our tests on 8 metals, half of 23 measured Raman lines were met within 2.1%, but three were 13 to 15% off."}, "notes": ["The lines' areas aren't calculated.", "The k-points can move a metal's low modes far: in our tests a denser mesh raised one by half in one metal, and made a large imaginary one real in another."], "caution": "Some of these results are doubtful; see the notes after them.", "structure": {"cell": {"a": 4.11, "b": 11.474, "c": 4.366}, "sites": [["Ca", "4c", 0, 0.1455, 0.25], ["Ga", "4c", 0, 0.4335, 0.25]], "relaxed_in": "r²SCAN", "starting_structure": "a calculated one from the Materials Project"}, "values": {"lines_allowed_by_symmetry": 6, "strongest_line_cm-1": null, "strongest_line_percent_of_area": null, "strongest_line_efficiency_1e-9_per_cm_per_sr": null, "total_efficiency_1e-9_per_cm_per_sr": null, "lines": [{"frequency_cm-1": 117, "symmetry": "B1g", "kinetic_energy_and_motion": "Ga 97%"}, {"frequency_cm-1": 132, "symmetry": "B3g", "kinetic_energy_and_motion": "Ca 52%, Ga 48%"}, {"frequency_cm-1": 152, "symmetry": "Ag", "kinetic_energy_and_motion": "Ga 78%, Ca 22%"}, {"frequency_cm-1": 153, "symmetry": "B1g", "kinetic_energy_and_motion": "Ca 97%"}, {"frequency_cm-1": 195, "symmetry": "Ag", "kinetic_energy_and_motion": "Ca 78%, Ga 22%"}, {"frequency_cm-1": 213, "symmetry": "B3g", "kinetic_energy_and_motion": "Ga 52%, Ca 48%"}], "optical_modes_by_where_symmetry_allows_them": {"Raman": "2Ag + 2B1g + 2B3g", "infrared": "B1u + B2u + B3u"}}, "ground_state": {"method": "r²SCAN", "program": "dft", "energy_above_hull_meV_per_atom": 0, "magnetic_order": "none"}, "notes_on_the_results": {"notes": ["In r²SCAN the crystal has no gap, so any laser would be in resonance.", "A separate calculation of its harmonic spectrum, by frozen waves, found no imaginary mode at its own wavevectors.", "The remaining notes are on the crystal's structure and ground state.", "Learned potentials relaxed some other structures of this formula and put them higher, and DFT didn't calculate them, so one may still be lower."]}, "run_times": {"this_property": ["r²SCAN DFPT Γ-point phonons with their ground state (4 atoms, 1,944 k-points): 3.9 min on 16 vCPUs (AMD EPYC)."]}}